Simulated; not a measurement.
{"formula": "P2S7", "space_group": "P-1", "property": "lattice thermal conductivity", "of": {"temperature_K": 300}, "method": {"name": "the phonons' Boltzmann equation with three-phonon, four-phonon and isotope scattering, and wave-like tunnelling between branches, on forces from r²SCAN+rVV10", "program": "The DFT code, phono3py 4.13 and FourPhonon 1.3, with our own scripts for the force constants", "known_error": "In our test of r²SCAN+rVV10 near 300 K on 14 crystals of layers or chains, and none of molecules, it was typically a factor of 1.4 from the measured value, and mostly too high."}, "notes": ["The conductivity is a mean over directions, for the perfect lattice as it is at 0 K, whether or not that survives to this temperature.", "The force constants were fitted to the forces in 142 randomly displaced supercells, with Born charges found by perturbation theory with r²SCAN.", "Across weak bonds the value is the least sure: in three layered crystals, other random supercells moved it by 11 to 24%, and the ratio of the best direction to the worst by up to 37%.", "The strongest bonds set the cubic forces' share, which says little of a loosely held atom.", "The carriers' medians are weighted by the heat that each mode carries, and that of the free path needn't be the product of the other two. These medians follow whichever modes still carry the heat, so more scattering can raise them.", "The carriers' speed along a direction is only its part that way, and the figures that name no direction are of the mean.", "Branches are counted from the lowest at each wavevector.", "The phonons' mesh has 405 wavevectors, and a listed mode's share of the heat is that of all its equivalent wavevectors together. The modes nearest Γ also stand for the longer waves that the mesh misses, so their shares, and those of the lowest frequencies, depend on the mesh.", "Tunnelling between branches is in the conductivity, and is left out of the shares of the heat and of the medians.", "The grains' walls are taken to scatter every phonon. The values by axis within one grain have the bulk crystal's tunnelling.", "An element's sites are numbered in the order in which the structure lists them.", "Wavevectors q are in the reciprocal axes of the conventional cell.", "The remaining notes are on the crystal's structure and ground state.", "The gap in r²SCAN+rVV10 is typically 20 to 30% too narrow, by our tests."], "structure": {"cell": {"a": 6.018, "b": 6.497, "c": 11.102, "alpha": 82.86, "beta": 89.82, "gamma": 85.2}, "sites": [["P", "2i", 0.0546, 0.1703, 0.0644], ["P", "2i", 0.3698, 0.198, 0.5056], ["S", "2i", 0.1567, 0.8474, 0.087], ["S", "2i", 0.1489, 0.7716, 0.7863], ["S", "2i", 0.2426, 0.2507, 0.6774], ["S", "2i", 0.2836, 0.3618, 0.0487], ["S", "2i", 0.2728, 0.4318, 0.3891], ["S", "2i", 0.2834, 0.9, 0.472], ["S", "2i", 0.3747, 0.9915, 0.7872]], "relaxed_in": "r²SCAN+rVV10", "starting_structure": "a calculated one from the Materials Project"}, "values": {"conductivity_W_per_m_K": 1.3, "conductivity_by_axis_W_per_m_K": {"a": 1.1, "b": 1.2, "c": 1.4}, "principal_conductivities_W_per_m_K": [0.7, 1.2, 1.8], "isotopically_pure_conductivity_W_per_m_K": 1.3, "conductivity_in_100_nm_grains_W_per_m_K": 1.1, "conductivity_by_axis_within_one_100_nm_grain_W_per_m_K": {"a": 0.91, "b": 1.1, "c": 1.3}, "frequency_below_which_heat_is_carried_in_100_nm_grains_cm-1": {"50%": 44, "90%": 182}, "percent_of_heat_by_the_lowest_three_branches_in_100_nm_grains": 56, "lattice_thermal_diffusivity_mm2_per_s": 0.87, "isochoric_heat_capacity_MJ_per_m3_K": 1.45, "heat_carriers": {"median_free_path_nm": 11, "median_speed_km_per_s": 1.8, "median_lifetime_ps": 5.9, "percent_of_heat_capacity_that_carries_half_the_heat": 2.0}, "heat_carriers_along_the_best_direction": {"median_speed_km_per_s": 1.3, "median_lifetime_ps": 5.2, "percent_of_heat_capacity_that_carries_half_the_heat": 2.0}, "heat_carriers_along_the_worst_direction": {"median_speed_km_per_s": 1.2, "median_lifetime_ps": 7.2, "percent_of_heat_capacity_that_carries_half_the_heat": 0.74}, "frequency_below_which_heat_is_carried_cm-1": {"50%": 41, "90%": 166}, "percent_of_heat_by_frequency_cm-1": {"0 to 25": 25, "25 to 50": 39, "50 to 75": 15, "75 to 100": 4, "100 to 125": 3, "125 to 150": 2, "150 to 175": 3, "175 to 200": 3, "200 to 225": 2, "over 225": 4}, "percent_of_heat_by_branch": {"1": 21, "2": 21, "3": 19, "4": 6, "5": 6, "6": 3, "7 to 54": 24}, "modes_that_carry_the_most_heat": [{"branch": 3, "at": "q = (0, 0, 1/5)", "equivalent_wavevectors": 2, "frequency_cm-1": 21, "speed_km_per_s": 4.0, "lifetime_ps": 22, "percent_of_heat": 2.8}, {"branch": 2, "at": "q = (0, 1/9, 0)", "equivalent_wavevectors": 2, "frequency_cm-1": 14, "speed_km_per_s": 2.5, "lifetime_ps": 33, "percent_of_heat": 1.5}, {"branch": 3, "at": "q = (0, 1/9, 0)", "equivalent_wavevectors": 2, "frequency_cm-1": 22, "speed_km_per_s": 3.8, "lifetime_ps": 15, "percent_of_heat": 1.5}, {"branch": 3, "at": "q = (1/9, 0, 0)", "equivalent_wavevectors": 2, "frequency_cm-1": 19, "speed_km_per_s": 3.1, "lifetime_ps": 19, "percent_of_heat": 1.5}, {"branch": 2, "at": "q = (1/9, 0, 0)", "equivalent_wavevectors": 2, "frequency_cm-1": 14, "speed_km_per_s": 2.6, "lifetime_ps": 28, "percent_of_heat": 1.4}, {"branch": 2, "at": "q = (0, 0, 1/5)", "equivalent_wavevectors": 2, "frequency_cm-1": 11, "speed_km_per_s": 2.2, "lifetime_ps": 33, "percent_of_heat": 1.2}, {"branch": 3, "at": "q = (1/9, 0, −1/5)", "equivalent_wavevectors": 2, "frequency_cm-1": 34, "speed_km_per_s": 3.7, "lifetime_ps": 11, "percent_of_heat": 1.0}, {"branch": 1, "at": "q = (1/9, 0, 0)", "equivalent_wavevectors": 2, "frequency_cm-1": 12, "speed_km_per_s": 2.4, "lifetime_ps": 22, "percent_of_heat": 1.0}], "heat_capacity_weighted_anharmonic_linewidth_percent_of_frequency": 1.7, "cubic_forces_at_classical_thermal_displacements_percent_of_harmonic": 16, "four_phonon_percent_of_heat_carrying_phonons_scattering": 12, "tunnelling_percent_of_conductivity": 10}, "ground_state": {"method": "r²SCAN+rVV10", "program": "dft", "energy_above_hull_meV_per_atom": 0, "magnetic_order": "none"}, "notes_on_the_results": {"notes": ["The direction of the lowest principal value lies 35° from the normal to b and c.", "The conductivity would be 15% higher without four-phonon scattering, and unchanged in the relaxation-time approximation.", "Our own correction for the longest sound waves, which phono3py's mesh samples poorly, gives 10% of the conductivity.", "Tunnelling isn't calculated again for the mean values without four-phonon scattering, with one isotope of each element and in grains, but is held at 0.12 W/(m K).", "By the fitted force constants, the lowest optical mode at Γ is 43 cm⁻¹, with 78% of its kinetic energy on S (29% on S5 and 15% on S6) and 22% on P (11% on P2 and 10% on P1); and the lowest mode of the waves that double the cell, at q = (0, 0, 1/2), is 25 cm⁻¹, with 80% of its kinetic energy on S (21% on S4 and 19% on S1) and 20% on P (19% on P1). Under 40 cm⁻¹ the fit can be off by tens of cm⁻¹, and can hide a weak instability.", "A separate calculation of its harmonic spectrum, by frozen waves, found no imaginary mode at its own wavevectors."]}, "run_times": {"this_property": ["Drawing of randomly displaced supercells: 2 s on 4 vCPUs (AMD EPYC).", "r²SCAN+rVV10 single point, 146 runs: from 8 s (54 atoms, 6 k-points) to 34 s (90 atoms, 2×2×2 k-mesh) on 16 vCPUs (AMD EPYC), summing to 38 min.", "r²SCAN DFPT permittivity and Born charges with their ground state (18 atoms, 40 k-points, further k-points of its own for the field's response): 15 s on 16 vCPUs (AMD EPYC).", "phono3py and FourPhonon, phonon Boltzmann transport with three-phonon scattering and randomly sampled four-phonon processes, after a fit of force constants to given forces (18 atoms, 405 three-phonon q-points): 9.2 min on 16 vCPUs (AMD EPYC).", "Together these used 13 vCPU-hours."]}}